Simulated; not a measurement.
{"formula": "TiCuGe2", "space_group": "P4/nmm", "property": "orbital make-up of the electronic states", "method": {"name": "r²SCAN, with Löwdin's projections of the states", "program": "our DFT code", "known_error": "In our tests on 61 crystals, our DFT code and VASP agreed within 0.05 eV on a centre and 1 point on a share nine times in ten, but another choice of orbitals often changes a share by 10 to 60% of itself, and typically moves a centre by 0.1 eV, or by 0.3 for an early metal's d and 0.7 for a metal's p."}, "notes": ["Our DFT code projects the states on free atoms' orbitals, made orthogonal by Löwdin's method, and our own script averages over energy, so counts and shares are approximate.", "A shell's centre is the mean energy of the middle 80% of its filled states, over all its element's atoms, and its marks are the means around their 10% and 90% points. Its count includes its share of the bonds, so a formally empty shell has one too.", "Energies are from the Fermi level, and states are counted down to −12 eV, or −17 for Ti 3d, Ge 4s and Ge 4p. A shell may have gaps between its marks, so its centre is a mean and needn't be a level. Weight in a distant band can pull a mark far out, and the centre too.", "Densities of states are of both spins, and are converged to about 5%, except beside narrow peaks and in dips. Those at the Fermi level are averaged over about 0.1 eV, so beside a steep edge they take in its tail.", "The rest of the states lies in shells that aren't named, such as most elements' outer s, or in no orbital, as between the atoms. Most metals' empty p shells aren't projected on, so their neighbours' counts and shares take in part of that weight."], "structure": {"origin_choice": 2, "cell": {"a": 3.676, "c": 8.796}, "sites": [["Ti", "2c", 0.25, 0.25, 0.2662], ["Cu", "2a", 0.75, 0.25, 0], ["Ge", "2b", 0.75, 0.25, 0.5], ["Ge", "2c", 0.25, 0.25, 0.814]], "relaxed_in": "r²SCAN", "starting_structure": "a calculated one from the Alexandria database"}, "values": {"filled_shells": {"Ti 3d": {"electrons_per_atom": 3.0, "centre_eV": -1.75, "lower_mark_eV": -5.7, "upper_mark_eV": -0.2}, "Cu 3d": {"electrons_per_atom": 9.7, "centre_eV": -3.41, "lower_mark_eV": -4.6, "upper_mark_eV": -2.1}, "Ge 4s": {"electrons_per_atom": 1.4, "centre_eV": -8.77, "lower_mark_eV": -11.6, "upper_mark_eV": -3.4}, "Ge 4p": {"electrons_per_atom": 3.0, "centre_eV": -3.52, "lower_mark_eV": -8.0, "upper_mark_eV": -0.9}}, "states_at_the_fermi_level_per_eV_per_atom": 0.5, "mean_states_per_eV_per_atom_in_ranges_from_the_fermi_level": {"−1.5 to 0 eV": 0.58, "−0.3 to 0 eV": 0.57, "0 to 0.3 eV": 0.33, "0 to 1.5 eV": 0.33}, "shares_at_the_fermi_level_percent": {"Ti 3d": 59, "Ge 4p": 25, "Cu 3d": 7, "Ge 4s": 2, "the rest": 7}, "states_at_the_fermi_level_per_eV_per_atom_of_its_element": {"Ti 3d": 1.18, "Cu 3d": 0.15, "Ge 4s": 0.021, "Ge 4p": 0.25}}, "ground_state": {"method": "r²SCAN", "program": "our DFT code", "energy_above_hull_meV_per_atom": 21, "magnetic_order": "none"}, "notes_on_the_results": {"notes": ["Within 1.5 eV of the Fermi level the density of states, per eV and atom and averaged over about 0.1 eV, is highest (0.69) at the lower end of that range. Within 1.5 eV of the Fermi level it is lowest (0.19) at +0.45 eV."]}, "run_times": {"this_property": ["Our DFT code, r²SCAN single point with density of states (8 atoms, 400 k-points, 2,592-point k-mesh for the density of states): 18 s on 16 vCPUs (AMD EPYC)."]}}